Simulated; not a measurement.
{"formula": "ScZrSb", "space_group": "I4/mmm", "property": "plasma frequency and Fermi velocity", "method": {"name": "r²SCAN", "program": "The DFT code and BoltzTraP2 26.3.1", "known_error": "In our tests on 28 metals, its plasma frequencies missed the measured ones by 13% in the median and were mostly too high, most of all in the magnets Fe and FeSn, at 1.7 and 2.6 times the measured."}, "notes": ["BoltzTraP2 interpolated the bands from 351 irreducible k-points. The sums over the Fermi surface are at 300 K, without spin–orbit coupling. The plasma frequency is Drude's, unscreened. All electrons are taken to have one mean free path λ, which isn't calculated. Correlations that make electrons heavier are left out."], "structure": {"cell": {"a": 4.169, "c": 15.924}, "sites": [["Sc", "4e", 0, 0, 0.174], ["Zr", "4c", 0, 0.5, 0], ["Sb", "4e", 0, 0, 0.3588]], "relaxed_in": "r²SCAN", "starting_structure": "a calculated one from the Alexandria database"}, "values": {"plasma_frequency_eV": 3.47, "rms_fermi_velocity_1e5_m_per_s": 3.12, "resistivity_times_mean_free_path_1e-16_ohm_m2": 14.3, "lowest_plasma_frequency_eV": 2.49, "highest_plasma_frequency_eV": 3.86, "resistivity_times_mean_free_path_along_best_axis_1e-16_ohm_m2": 11.6, "resistivity_times_mean_free_path_along_worst_axis_1e-16_ohm_m2": 27.5}, "ground_state": {"method": "r²SCAN", "program": "dft", "energy_above_hull_meV_per_atom": 7, "magnetic_order": "none"}, "notes_on_the_results": {"notes": ["The plasma frequency is 3.86 eV in the ab plane and 2.49 along c, with a root mean square of 3.47. On their own k-mesh, these sums have 1.09 states per eV and atom at the Fermi level.", "The resistivity times λ is 11.6 × 10⁻¹⁶ Ω m² in the ab plane and 27.5 along c, with a harmonic mean of 14.3.", "The remaining notes are on the crystal's structure and ground state.", "The crystal lies 7 meV per atom above another structure of this formula, one from our own calculations in space group P4/nmm."]}, "run_times": {"this_property": ["r²SCAN single point with band energies, 2 runs (6 atoms, 400 k-points): 12 s (bands at 60 k-points) and 17 s (bands at 161 k-points) on 4 vCPUs (AMD EPYC).", "r²SCAN single point with band energies, 3 runs (6 atoms, 400 k-points): from 10 s to 14 s (both of those: bands at 320 k-points) on 16 vCPUs (AMD EPYC), summing to 37 s.", "BoltzTraP2, band interpolation and Boltzmann transport, 3 runs (6 atoms, 6 bands): from 3 s (60 irreducible k-points) to 5 s (351 irreducible k-points) on 4 vCPUs (Intel Xeon), summing to 12 s.", "Together these used 13 vCPU-minutes."]}}